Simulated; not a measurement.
{"formula": "Rh2Sb", "space_group": "Pnma", "property": "electron–phonon coupling and superconductivity", "method": {"name": "Harmonic phonons and their coupling to the electrons by linear response in r²SCAN, without spin–orbit coupling, and then the isotropic Eliashberg equations, with an assumed μ* of 0.13, the conventional value (arXiv:cond-mat/9604124), which we take at the phonons' root mean square energy", "program": "dft", "known_error": "In our tests on 39 superconductors it gave 0.3 to 5.5 times the measured transition temperature, and typically 1.3 times, on 20 its λ was typically 1.5 times the value inferred from experiment, and a few metals that hardly superconduct, or don't, got transitions of up to 12 K."}, "notes": ["The mesh of phonons stands for a supercell 12 Å wide. The electrons' smearing of 0.4 eV, with which the phonons were calculated, can hide a weak charge-density wave. For the sums over the Fermi surface, the phonons and their coupling were interpolated onto a much denser mesh.", "The anisotropic transition temperature is from equations that let the gap vary over the Fermi surface, and follow the density of states away from the Fermi level.", "A transition temperature of zero means that none was found down to 0.1 K."], "caution": "Some of these results are doubtful; see the notes after them.", "values": {"electron_phonon_coupling_lambda": 0.35, "lambda_by_the_element_that_moves": {"Rh": 0.25, "Sb": 0.11}, "three_lowest_branches_share_of_lambda_percent": 18, "most_strongly_coupled_share_of_the_zone_that_gives_half_of_lambda_percent": 44, "superconducting_temperature_K": 0.0, "superconducting_temperature_at_other_mu_star_K": {"0.10": 0.26, "0.16": 0}, "superconducting_temperature_anisotropic_K": 0.1, "sommerfeld_coefficient_with_phonon_enhancement_mJ_per_K2_per_mol_of_formula_units": 5.5, "states_of_both_spins_at_fermi_level_per_eV_per_atom": 0.57, "plasma_energy_eV": 2.5, "root_mean_square_fermi_speed_1e6_m_per_s": 0.26, "coupling_weighted_logarithmic_mean_phonon_energy_meV": 13, "coupling_weighted_root_mean_square_phonon_energy_meV": 15, "lambda_times_mean_square_phonon_energy_meV2": 82, "phonon_energy_below_which_half_of_lambda_lies_meV": 14, "highest_phonon_energy_meV": 29}, "structure": {"cell": {"a": 5.803, "b": 4.171, "c": 7.971}, "sites": [["Rh", "4c", 0.04, 0.25, 0.1987], ["Rh", "4c", 0.1583, 0.25, 0.5691], ["Sb", "4c", 0.2171, 0.25, 0.8917]], "relaxed_in": "r²SCAN", "starting_structure": "a measured one from the Crystallography Open Database"}, "ground_state": {"method": "r²SCAN", "program": "dft", "energy_above_hull_meV_per_atom": 4, "magnetic_order": "none"}, "notes_on_the_results": {"notes": ["The density of states is averaged over much less than 0.1 eV, and a mean over that range differs from it.", "With an eighth of the points on the mesh for the Fermi surface, λ comes out 2% lower. The full mesh's density of states is within 3% of the converged one. The phonons' own mesh wasn't refined. At q = (0, 0, 0.5), q = (0, 0.5, 0.5), q = (0.5, 0, 0.5) and q = (0.5, 0.5, 0.5) in the reciprocal axes of the cell that is given, where a distortion would double the primitive cell, the phonons are merely interpolated, so an instability there could be missed."]}, "run_times": {"this_property": ["r²SCAN single point (12 atoms, 48 k-points): 19 s on 4 vCPUs (Intel Xeon).", "r²SCAN single point (12 atoms, 480 k-points): 5 s on 16 vCPUs (AMD EPYC).", "r²SCAN relaxation (12 atoms, 210 k-points, 2 steps): 4 s on 16 vCPUs (AMD EPYC).", "r²SCAN DFPT electron–phonon coupling with its ground state, Boltzmann resistivity and Eliashberg equations (12 atoms, 216 k-points, 8-point q-mesh, 4,096-point fine k- and q-mesh): 66 min on 60 vCPUs (Intel Xeon).", "Together these used 66 vCPU-hours."]}}